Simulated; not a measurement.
{"formula": "BiTeCl", "space_group": "P6_3mc", "property": "surface energy and band edges", "of": {"face": "(0 0 0 1)", "terminations": ["Te, with Bi at 1.74 Å beneath it as cut", "Cl, with Bi at 1.67 Å beneath it as cut"]}, "method": {"name": "r²SCAN+rVV10 on a slab", "program": "dft"}, "notes": ["The cut breaks no bond between nearest neighbours.", "The slab's two sides differ, so its energy and stress are their means, and any pair of numbers is in the order of the terminations.", "The slab is bare and stoichiometric. A learned potential (PET-OMat) chose its cut.", "The values leave out spin–orbit coupling.", "The remaining notes are on the crystal's structure and ground state.", "Without spin–orbit coupling, the gap in r²SCAN+rVV10 of a compound of Pb, Bi or Po can be far wider than the real one, as it is in PbTe and Bi₂Te₃.", "With spin–orbit coupling a gap in r²SCAN+rVV10 is usually too narrow, so it needn't be nearer the real one than the gap without."], "caution": "Some of these results are doubtful; see the notes after them.", "values": {"mean_surface_energy_J_per_m2": null, "ionisation_energy_eV": null, "electron_affinity_eV": null}, "structure": {"cell": {"a": 4.257, "c": 12.628}, "sites": [["Bi", "2b", "1/3", "2/3", 0], ["Te", "2b", "1/3", "2/3", 0.3619], ["Cl", "2a", 0, 0, 0.1324]], "relaxed_in": "r²SCAN+rVV10", "starting_structure": "a calculated one from the Materials Project", "slab": {"atoms": 12, "thickness_A": 25.3, "surface_cell": {"a": 4.26, "b": 4.26, "gamma": 120.0}}}, "ground_state": {"method": "r²SCAN+rVV10", "program": "dft", "energy_above_hull_meV_per_atom": 0, "magnetic_order": "none"}, "notes_on_the_results": {"notes": ["As cut, the slab seems to have an electric field inside, from a polar cut or from charge that passes between its sides, and it wasn't relaxed. Another termination of this face needn't have one. Such a field tilts a slab's levels, and makes its energy depend on its thickness. So its figures are unreliable, and none is given as a value."], "on_the_method": {"known_error": "None applies, since it gives no value."}}, "run_times": {"this_property": ["The learned potential PET-OMat, first guess at the structure, which DFT may not use (6 atoms): 9 s on 4 vCPUs (AMD EPYC).", "The learned potential PET-OMat, screening and relaxations of candidate slabs (at most 128 atoms, 12 faces): 2.3 min on 16 vCPUs (Intel Xeon).", "r²SCAN+rVV10 single point, 3 runs: from 7 s (6 atoms, 50 k-points) to 24 s (6 atoms, 1,014 k-points) on 4 vCPUs (AMD EPYC), summing to 46 s.", "r²SCAN+rVV10 single point (12 atoms, 169 k-points, cell with vacuum): 9 s on 16 vCPUs (AMD EPYC).", "r²SCAN+rVV10 single point with band energies, 2 runs (6 atoms, bands at 1 k-point): 7 s (50 k-points) and 9 s (54 k-points) on 4 vCPUs (AMD EPYC).", "HSE06 single point with band energies (6 atoms, 54 k-points, bands at 2 k-points): 18 s on 16 vCPUs (AMD EPYC).", "Together these used 49 vCPU-minutes."]}}